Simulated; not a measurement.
{"series": "Ions by the loss of X from Hf(iPr)X3, in the gas", "what_changes": "the ligand X", "about": "These values are gathered from the members' own records, and the series may have further members that aren't given here. A pair of members is compared in the methods that have both. The methods disagree on it if two put it in opposite orders, each by more than any stated margin, and it's otherwise too close to tell if one is within that margin. Signs are counted likewise. A percentage is null where the mean size is within the margin. Agreement between methods doesn't show that they're right.", "quantities": [{"quantity": "the threshold at 0 K of dissociative attachment, with the electron on what is lost, in eV", "methods_and_checks": ["A threshold is the least energy that an electron has to bring for the parts at rest, with no barrier or resonance calculated, and a negative one means that the step gives out energy. Single points in PySCF, in a triple-zeta basis with diffuse functions (quadruple zeta for CCSD(T)), on ωB97X-D3(BJ) structures, with a shared spin–orbit shift and, unless the value is vertical, zero-point energy. A member may never have been made. Each ion has the lowest form that any start reached. Other isomers weren't searched for, and may lie lower. Thresholds of attachment aren't checked against measurements."], "members": [{"member": "e⁻ + Hf(iPr)Cl3 → Hf(iPr)Cl2 + Cl⁻ (X = Cl)", "ωB97M-V": 1.85, "PBE0-D3(BJ)": 1.85, "r²SCAN-D4": 1.83, "B2GP-PLYP-D3(BJ)": 1.98, "CCSD(T)": 1.9}, {"member": "e⁻ + Hf(iPr)(NMe2)3 → Hf(iPr)(NMe2)2 + NMe2⁻ (X = NMe2, dimethylamido)", "ωB97M-V": 3.86, "PBE0-D3(BJ)": 3.69, "r²SCAN-D4": 3.58, "B2GP-PLYP-D3(BJ)": 3.9}, {"member": "e⁻ + Hf(iPr)(OMe)3 → Hf(iPr)(OMe)2 + OCH3⁻ (X = OMe, methoxo)", "ωB97M-V": 3.94, "PBE0-D3(BJ)": 3.8, "r²SCAN-D4": 3.79, "B2GP-PLYP-D3(BJ)": 3.99}], "agreement": {"margin": 0.05, "all methods": {"on_each_member's_sign": {"agree": 3, "disagree": 0}, "on_each_pair's_order": {"agree": 3, "disagree": 0}}, "PBE0-D3(BJ) against ωB97M-V": {"on_each_member's_sign": {"agree": 3, "disagree": 0}, "on_each_pair's_order": {"agree": 3, "disagree": 0}, "mean_difference": -0.103, "mean_absolute_difference_as_percent_of_the_mean_size": 3.2, "mean_absolute_difference_in_changes_between_members_as_percent_of_their_mean_size": 8.1}, "r²SCAN-D4 against ωB97M-V": {"on_each_member's_sign": {"agree": 3, "disagree": 0}, "on_each_pair's_order": {"agree": 3, "disagree": 0}, "mean_difference": -0.15, "mean_absolute_difference_as_percent_of_the_mean_size": 4.7, "mean_absolute_difference_in_changes_between_members_as_percent_of_their_mean_size": 12.4}, "B2GP-PLYP-D3(BJ) against ωB97M-V": {"on_each_member's_sign": {"agree": 3, "disagree": 0}, "on_each_pair's_order": {"agree": 3, "disagree": 0}, "mean_difference": 0.0733, "mean_absolute_difference_as_percent_of_the_mean_size": 2.3, "mean_absolute_difference_in_changes_between_members_as_percent_of_their_mean_size": 4.3}}}, {"quantity": "the threshold at 0 K of dissociative ionisation, in eV", "methods_and_checks": ["A threshold is the least energy that an electron has to bring for the parts at rest, with no barrier or resonance calculated, and a negative one means that the step gives out energy. Single points in PySCF, in a triple-zeta basis with diffuse functions (quadruple zeta for CCSD(T)), on ωB97X-D3(BJ) structures, with a shared spin–orbit shift and, unless the value is vertical, zero-point energy. A member may never have been made. Each ion has the lowest form that any start reached. Other isomers weren't searched for, and may lie lower. The check that follows covers only the members that are marked as within it. On 16 measured thresholds of dissociative ionisation (of halomethanes, three hydrides and three carbonyls), ωB97M-V is off by a mean of 0.25 eV (2.1%), which passes the limit of 3% that was set beforehand, as do its trends."], "members": [{"member": "e⁻ + Hf(iPr)Cl3 → Hf(iPr)Cl2⁺ + Cl + 2 e⁻ (X = Cl)", "ωB97M-V": 12.02, "PBE0-D3(BJ)": 11.95, "r²SCAN-D4": 12.01, "B2GP-PLYP-D3(BJ)": 12.03, "CCSD(T)": 12.03}, {"member": "e⁻ + Hf(iPr)(NMe2)3 → Hf(iPr)(NMe2)2⁺ (rearranged) + NMe2 + 2 e⁻ (X = NMe2, dimethylamido)", "note": "Hf(iPr)(NMe2)2⁺ has 1 new Hf–C contact at a bonding distance (2.51 Å) and 1 new Hf–H contact at a bonding distance (2.18 Å). So this value isn't comparable with an intact ion's.", "ωB97M-V": 9.54, "PBE0-D3(BJ)": 9.33, "r²SCAN-D4": 9.28, "B2GP-PLYP-D3(BJ)": 9.56}, {"member": "e⁻ + Hf(iPr)(OMe)3 → Hf(iPr)(OMe)2⁺ (rearranged) + OCH3 + 2 e⁻ (X = OMe, methoxo)", "note": "Hf(iPr)(OMe)2⁺ has 1 new Hf–H contact at a bonding distance (2.37 Å). So this value isn't comparable with an intact ion's.", "ωB97M-V": 10.86, "PBE0-D3(BJ)": 10.66, "r²SCAN-D4": 10.63, "B2GP-PLYP-D3(BJ)": 10.91}], "agreement": {"margin": 0.05, "all methods": {"on_each_member's_sign": {"agree": 3, "disagree": 0}, "on_each_pair's_order": {"agree": 3, "disagree": 0}}, "PBE0-D3(BJ) against ωB97M-V": {"on_each_member's_sign": {"agree": 3, "disagree": 0}, "on_each_pair's_order": {"agree": 3, "disagree": 0}, "mean_difference": -0.16, "mean_absolute_difference_as_percent_of_the_mean_size": 1.5, "mean_absolute_difference_in_changes_between_members_as_percent_of_their_mean_size": 5.6}, "r²SCAN-D4 against ωB97M-V": {"on_each_member's_sign": {"agree": 3, "disagree": 0}, "on_each_pair's_order": {"agree": 3, "disagree": 0}, "mean_difference": -0.167, "mean_absolute_difference_as_percent_of_the_mean_size": 1.5, "mean_absolute_difference_in_changes_between_members_as_percent_of_their_mean_size": 10.1}, "B2GP-PLYP-D3(BJ) against ωB97M-V": {"on_each_member's_sign": {"agree": 3, "disagree": 0}, "on_each_pair's_order": {"agree": 3, "disagree": 0}, "mean_difference": 0.0267, "mean_absolute_difference_as_percent_of_the_mean_size": 0.2, "mean_absolute_difference_in_changes_between_members_as_percent_of_their_mean_size": 1.6}}}, {"quantity": "the threshold at 0 K of dissociative attachment, with the electron on what remains, in eV", "methods_and_checks": ["A threshold is the least energy that an electron has to bring for the parts at rest, with no barrier or resonance calculated, and a negative one means that the step gives out energy. Single points in PySCF, in a triple-zeta basis with diffuse functions (quadruple zeta for CCSD(T)), on ωB97X-D3(BJ) structures, with a shared spin–orbit shift and, unless the value is vertical, zero-point energy. A member may never have been made. Each ion has the lowest form that any start reached. Other isomers weren't searched for, and may lie lower. Thresholds of attachment aren't checked against measurements."], "members": [{"member": "e⁻ + Hf(iPr)Cl3 → Hf(iPr)Cl2⁻ + Cl (X = Cl)", "ωB97M-V": 4.46, "PBE0-D3(BJ)": 4.53, "r²SCAN-D4": 4.66, "B2GP-PLYP-D3(BJ)": 4.49, "CCSD(T)": 4.28}, {"member": "e⁻ + Hf(iPr)(NMe2)3 → Hf(iPr)(NMe2)2⁻ + NMe2 (X = NMe2, dimethylamido)", "ωB97M-V": 4.12, "PBE0-D3(BJ)": 3.94, "r²SCAN-D4": 3.86, "B2GP-PLYP-D3(BJ)": 4.12}, {"member": "e⁻ + Hf(iPr)(OMe)3 → Hf(iPr)(OMe)2⁻ + OCH3 (X = OMe, methoxo)", "ωB97M-V": 5.02, "PBE0-D3(BJ)": 4.88, "r²SCAN-D4": 4.91, "B2GP-PLYP-D3(BJ)": 5.08}], "agreement": {"margin": 0.05, "all methods": {"on_each_member's_sign": {"agree": 3, "disagree": 0}, "on_each_pair's_order": {"agree": 3, "disagree": 0}}, "PBE0-D3(BJ) against ωB97M-V": {"on_each_member's_sign": {"agree": 3, "disagree": 0}, "on_each_pair's_order": {"agree": 3, "disagree": 0}, "mean_difference": -0.0833, "mean_absolute_difference_as_percent_of_the_mean_size": 2.9, "mean_absolute_difference_in_changes_between_members_as_percent_of_their_mean_size": 27.8}, "r²SCAN-D4 against ωB97M-V": {"on_each_member's_sign": {"agree": 3, "disagree": 0}, "on_each_pair's_order": {"agree": 3, "disagree": 0}, "mean_difference": -0.0567, "mean_absolute_difference_as_percent_of_the_mean_size": 4.2, "mean_absolute_difference_in_changes_between_members_as_percent_of_their_mean_size": 51.1}, "B2GP-PLYP-D3(BJ) against ωB97M-V": {"on_each_member's_sign": {"agree": 3, "disagree": 0}, "on_each_pair's_order": {"agree": 3, "disagree": 0}, "mean_difference": 0.03, "mean_absolute_difference_as_percent_of_the_mean_size": 0.7, "mean_absolute_difference_in_changes_between_members_as_percent_of_their_mean_size": 6.7}}}]}